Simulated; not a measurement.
{"formula": "C12H18O2", "space_group": "P-1", "property": "electric field gradients and quadrupole couplings", "method": {"name": "r²SCAN+rVV10", "program": "dft", "known_error": "In our tests on 74 crystals, 83 quadrupole couplings of various elements lay typically 10% from the measured ones, and within 25% four times in five, though small ones can be far off."}, "notes": ["The gradients are for atoms at rest. Vzz is the tensor's principal value of largest size. A coupling is the size of eQVzz/h, for the isotope's tabulated quadrupole moment Q (Stone, IAEA, INDC(NDS)-0833, 2021). A site's number counts its element's sites in the structure's order.", "Our tests had no ²H. Where water or a CH₃, NH₃ or NH₄ group turns, a measured coupling is an average, and can be far smaller.", "The remaining notes are on the crystal's structure and ground state.", "In a crystal of molecules, the gap in r²SCAN+rVV10 was typically 35 to 45% narrower than by G₀W₀ in our tests."], "caution": "Some of these results are doubtful; see the notes after them.", "values": {"sites": {"C1": {"Vzz_1e21_V_per_m2": -0.89, "asymmetry": 0.55}, "C2": {"Vzz_1e21_V_per_m2": 5.58, "asymmetry": 0.17}, "C3": {"Vzz_1e21_V_per_m2": -0.81, "asymmetry": 0.28}, "C4": {"Vzz_1e21_V_per_m2": -0.57, "asymmetry": 0.53}, "C5": {"Vzz_1e21_V_per_m2": -0.85, "asymmetry": 0.41}, "C6": {"Vzz_1e21_V_per_m2": -0.63, "asymmetry": 0.34}, "C7": {"Vzz_1e21_V_per_m2": 5.47, "asymmetry": 0.16}, "C8": {"Vzz_1e21_V_per_m2": -1.13, "asymmetry": 0.52}, "C9": {"Vzz_1e21_V_per_m2": -0.89, "asymmetry": 0.94}, "C10": {"Vzz_1e21_V_per_m2": -0.64, "asymmetry": 0.87}, "C11": {"Vzz_1e21_V_per_m2": 0.52, "asymmetry": 0.41}, "C12": {"Vzz_1e21_V_per_m2": 0.71, "asymmetry": 0.81}, "H1": {"Vzz_1e21_V_per_m2": 2.68, "asymmetry": 0.02, "isotope": "2H", "quadrupole_coupling_size_MHz": 0.185, "highest_NQR_line_MHz": 0.14}, "H2": {"Vzz_1e21_V_per_m2": 2.74, "asymmetry": 0.02, "isotope": "2H", "quadrupole_coupling_size_MHz": 0.189, "highest_NQR_line_MHz": 0.143}, "H3": {"Vzz_1e21_V_per_m2": 2.77, "asymmetry": 0.02, "isotope": "2H", "quadrupole_coupling_size_MHz": 0.191, "highest_NQR_line_MHz": 0.145}, "H4": {"Vzz_1e21_V_per_m2": 2.62, "asymmetry": 0.04, "isotope": "2H", "quadrupole_coupling_size_MHz": 0.181, "highest_NQR_line_MHz": 0.137}, "H5": {"Vzz_1e21_V_per_m2": 2.65, "asymmetry": 0.03, "isotope": "2H", "quadrupole_coupling_size_MHz": 0.183, "highest_NQR_line_MHz": 0.139}, "H6": {"Vzz_1e21_V_per_m2": 2.75, "asymmetry": 0.03, "isotope": "2H", "quadrupole_coupling_size_MHz": 0.19, "highest_NQR_line_MHz": 0.144}, "H7": {"Vzz_1e21_V_per_m2": 2.75, "asymmetry": 0.03, "isotope": "2H", "quadrupole_coupling_size_MHz": 0.19, "highest_NQR_line_MHz": 0.144}, "H8": {"Vzz_1e21_V_per_m2": 2.77, "asymmetry": 0.03, "isotope": "2H", "quadrupole_coupling_size_MHz": 0.192, "highest_NQR_line_MHz": 0.145}, "H9": {"Vzz_1e21_V_per_m2": 2.78, "asymmetry": 0.01, "isotope": "2H", "quadrupole_coupling_size_MHz": 0.192, "highest_NQR_line_MHz": 0.144}, "H10": {"Vzz_1e21_V_per_m2": 2.65, "asymmetry": 0.02, "isotope": "2H", "quadrupole_coupling_size_MHz": 0.183, "highest_NQR_line_MHz": 0.138}, "H11": {"Vzz_1e21_V_per_m2": 2.69, "asymmetry": 0.01, "isotope": "2H", "quadrupole_coupling_size_MHz": 0.186, "highest_NQR_line_MHz": 0.14}, "H12": {"Vzz_1e21_V_per_m2": 2.82, "asymmetry": 0.01, "isotope": "2H", "quadrupole_coupling_size_MHz": 0.195, "highest_NQR_line_MHz": 0.147}, "H13": {"Vzz_1e21_V_per_m2": 2.66, "asymmetry": 0.03, "isotope": "2H", "quadrupole_coupling_size_MHz": 0.184, "highest_NQR_line_MHz": 0.14}, "H14": {"Vzz_1e21_V_per_m2": 2.8, "asymmetry": 0.02, "isotope": "2H", "quadrupole_coupling_size_MHz": 0.193, "highest_NQR_line_MHz": 0.146}, "H15": {"Vzz_1e21_V_per_m2": 2.75, "asymmetry": 0.02, "isotope": "2H", "quadrupole_coupling_size_MHz": 0.19, "highest_NQR_line_MHz": 0.144}, "H16": {"Vzz_1e21_V_per_m2": 2.8, "asymmetry": 0.02, "isotope": "2H", "quadrupole_coupling_size_MHz": 0.193, "highest_NQR_line_MHz": 0.146}, "H17": {"Vzz_1e21_V_per_m2": 2.83, "asymmetry": 0.03, "isotope": "2H", "quadrupole_coupling_size_MHz": 0.195, "highest_NQR_line_MHz": 0.148}, "H18": {"Vzz_1e21_V_per_m2": 2.82, "asymmetry": 0.02, "isotope": "2H", "quadrupole_coupling_size_MHz": 0.195, "highest_NQR_line_MHz": 0.147}, "O1": {"Vzz_1e21_V_per_m2": -18.4, "asymmetry": 0.33, "Vzz_axis": "at 90° to its shortest bond (to C)", "isotope": "17O", "quadrupole_coupling_size_MHz": 11.4, "highest_NQR_line_MHz": 3.34}, "O2": {"Vzz_1e21_V_per_m2": -18.2, "asymmetry": 0.3, "Vzz_axis": "at 89° to its shortest bond (to C)", "isotope": "17O", "quadrupole_coupling_size_MHz": 11.3, "highest_NQR_line_MHz": 3.32}}}, "structure": {"cell": {"a": 5.174, "b": 6.409, "c": 15.589, "alpha": 80.94, "beta": 86.18, "gamma": 71.06}, "sites": [["C", "2i", 0.0047, 0.0658, 0.3611], ["C", "2i", 0.01, 0.8951, 0.2225], ["C", "2i", 0.0464, 0.6872, 0.6805], ["C", "2i", 0.0585, 0.6238, 0.849], ["C", "2i", 0.1465, 0.8782, 0.3071], ["C", "2i", 0.152, 0.9638, 0.141], ["C", "2i", 0.2104, 0.6255, 0.763], ["C", "2i", 0.2063, 0.1857, 0.141], ["C", "2i", 0.2115, 0.5649, 0.6074], ["C", "2i", 0.2747, 0.9323, 0.5996], ["C", "2i", 0.3532, 0.243, 0.0571], ["C", "2i", 0.3873, 0.7084, 0.564], ["H", "2i", -0.0085, 0.5322, 0.1431], ["H", "2i", 0.0297, -0.0273, 0.0851], ["H", "2i", 0.0681, 0.5563, 0.5606], ["H", "2i", 0.147, 0.3466, 0.3048], ["H", "2i", 0.1425, 0.0419, 0.4149], ["H", "2i", 0.146, 0.7203, 0.3458], ["H", "2i", 0.2017, 0.6072, 0.9], ["H", "2i", 0.233, 0.2545, 0.0004], ["H", "2i", 0.2575, 0.0773, 0.5501], ["H", "2i", 0.3495, 0.8325, 0.1371], ["H", "2i", 0.3409, 0.1673, 0.1947], ["H", "2i", 0.3318, 0.3946, 0.632], ["H", "2i", 0.3588, 0.8704, 0.2937], ["H", "2i", 0.3728, 0.7311, 0.4933], ["H", "2i", 0.406, 0.9397, 0.6503], ["H", "2i", 0.3855, 0.4036, 0.0561], ["H", "2i", 0.3971, 0.3726, 0.4207], ["H", "2i", 0.4486, 0.8838, 0.9488], ["O", "2i", 0.2043, 0.1454, 0.7793], ["O", "2i", 0.4598, 0.568, 0.7605]], "relaxed_in": "r²SCAN+rVV10", "starting_structure": "a measured one from the Crystallography Open Database"}, "ground_state": {"method": "r²SCAN+rVV10", "program": "dft", "energy_above_hull_meV_per_atom": 116, "magnetic_order": "none"}, "notes_on_the_results": {"notes": ["By Löwdin's projections, O1's p orbital along the axis of Vzz holds 1.86 electrons, and the two across it 1.44 each on average; O2's p orbital along the axis of Vzz holds 1.86 electrons, and the two across it 1.44 each on average. These counts move charge from anions to cations, so they compare only between sites with like neighbours, and to about 0.03 electron. In our tests such counts followed large changes of a gradient, but not always those of about 10%.", "Where the asymmetry is near 1, Vzz's sign and axis say little.", "The remaining notes are on the crystal's structure and ground state.", "Its volume ends 10% smaller than in the measured structure from which it began. The calculation leaves out thermal and zero-point expansion."]}, "run_times": {"this_property": ["r²SCAN+rVV10 single point with electric field gradients (64 atoms, 84 k-points): 20 s on 16 vCPUs (AMD EPYC).", "r²SCAN+rVV10 single point (64 atoms, 84 k-points): 32 s on 16 vCPUs (AMD EPYC).", "Together these used 14 vCPU-minutes."]}}